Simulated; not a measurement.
{"formula": "NaBH4", "space_group": "P4_2/nmc", "property": "point defect", "of": {"defect": "Na vacancy"}, "method": {"name": "HSE06 supercell at one k-point, with the atoms held where r²SCAN left them after a search in PBEsol, and corrected for its size", "program": "VASP 6.6.1, with our DFT code for the band gap and the permittivities, and pydefect 0.10.1 for the correction"}, "notes": ["Charges from +3 to −1 were calculated, in a supercell of 96 atoms whose images lie 10.4 Å apart. There, at one mean-value k-point, away from Γ, VASP relaxed twelve defect structures with PBEsol, and then, with r²SCAN, the best at each charge that the defect held. A relaxation stops, often at its first step in the second functional, once it is predicted to gain under 4 meV more in the first or 8 meV in the second, and that gain is counted. One that runs out of steps may have up to 50 meV left. The size correction (after Kumagai and Oba) uses a static permittivity of 4.9 to 7.6 by axis.", "VASP then ran HSE06 on six of the defect's structures and on the perfect cell, with the atoms held. Those are the states that were stable in r²SCAN or might become so, and the hybrid hasn't tested any other charge. The valence-band top is the perfect cell's highest level, moved by r²SCAN's step from its k-point to the true top, and the gap of 7.6 eV is HSE06's by our DFT code.", "Only the nearest neighbours are listed, so longer bonds may be left out.", "The remaining notes are on the crystal's structure and ground state.", "The gap in r²SCAN is typically 20 to 30% too narrow, by our tests."], "caution": "Some of these results are doubtful; see the notes after them.", "structure": {"origin_choice": 2, "cell": {"a": 4.294, "c": 5.803}, "sites": [["Na", "2a", 0.75, 0.25, 0.75], ["B", "2b", 0.75, 0.25, 0.25], ["H", "8g", 0.25, 0.5175, 0.6295]], "relaxed_in": "r²SCAN", "starting_structure": "a calculated one from the Materials Project"}, "values": {"host_band_gap_eV": 7.62, "stable_charges": null, "transition_levels": [{"charges": "+3/+1", "above_valence_band_eV": null, "below_conduction_band_eV": null}, {"charges": "+1/-1", "above_valence_band_eV": 2.78, "below_conduction_band_eV": 4.83}]}, "ground_state": {"method": "r²SCAN", "program": "our DFT code", "energy_above_hull_meV_per_atom": 0, "magnetic_order": "none"}, "notes_on_the_results": {"notes": ["The study in r²SCAN has these doubts. At a charge of +3, but for the move of the valence-band top to HSE06's, holes are bound hardly more deeply than in the perfect crystal, if at all, and may lie on the host. So that charge isn't counted. Whether a charge more positive than +1 is stable isn't known, since that turns on an energy that this method can't give. The hybrid ran only on its structures, so a level beside a charge of +3 isn't settled here either.", "As the Fermi level rises through the gap, the defect's charge seems to go from +3 to +1, then −1. (+3/+1) isn't settled, and came out 1.74 eV above the valence-band top and 5.88 eV below the conduction-band bottom. It takes more than one electron at once (negative U), and there the charge +2 lies 1.72 eV higher. (+1/−1) lies 2.78 eV above the valence-band top and 4.83 eV below the conduction-band bottom. It takes more than one electron at once (negative U), and there the charge 0 lies 1.37 eV higher.", "Counting from the valence-band top, the study from r²SCAN's energies, in the same gap, has (+3/+1) at 1.62 eV; (+1/−1) at 2.70 eV. Not all of that study's levels are settled.", "At a charge of −1, its 12 nearest H (at first 2.42 to 2.53 Å away) move about 0.05 Å outwards, and its 2 nearest B (at first 2.90 Å away) move about 0.1 Å outwards. At a charge of +1, one H atom nearby moves 3.1 Å towards the site, and then has 1 B at 1.18 Å, while 3 other H atoms move 1.7 to 2.5 Å towards the site, and two H have formed a bond of 0.87 Å. At a charge of +3, one H atom nearby moves 3.5 Å, into the empty site, and then has 1 H at 0.88 Å, while 4 other H atoms move 2.2 to 2.8 Å.", "At a charge of +3 at least one starting structure didn't settle, or rearranged the whole cell, and is left out.", "HSE06 often makes so wide a gap too narrow, by a few tenths of an eV or, in the widest, by over 2 eV, so levels may lie further from one edge or both than is given, and one just inside the true gap may be missed.", "The remaining notes are on the crystal's structure and ground state.", "The crystal's relaxation began in space group P-42_1c with 12 atoms in the primitive cell, and ended within 0.03 Å of the higher symmetry of space group P4_2/nmc."], "on_the_method": {"known_error": "This sort of defect wasn't checked systematically, but donors' levels deeper than 0.1 eV were 0.3 eV from measured ones on average, and anion vacancies' 0.5 eV."}}, "run_times": {"this_property": ["Our DFT code, r²SCAN single point, 2 runs (12 atoms): 4 s (96 k-points) and 6 s (360 k-points) on 4 vCPUs (Intel Xeon).", "Our DFT code, HSE06 single point with band energies (12 atoms, 54 k-points, bands at 4 k-points): 17 s on 16 vCPUs (AMD EPYC).", "Our DFT code, r²SCAN single point with band energies (12 atoms, 245 k-points, bands at 4 k-points): 5 s on 4 vCPUs (Intel Xeon).", "Our DFT code, r²SCAN DFPT Γ-point phonons, permittivity and Born charges with their ground state (12 atoms, 96 k-points, further k-points of its own for the field's response): 15 s on 16 vCPUs (AMD EPYC).", "pydefect, finite-size charge corrections, 29 runs: 2 to 3 s each on 4 vCPUs, summing to 72 s.", "Its runs, timed or not, include those on the perfect crystal, and the semilocal search for the defect's structures."]}}